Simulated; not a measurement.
{"formula": "Sc4VRu5", "space_group": "P4/mmm", "property": "Mössbauer parameters", "of": {"nucleus": "99Ru"}, "method": {"name": "r²SCAN", "program": "dft", "known_error": "In our tests its isomer shifts missed 11 measured ones by 0.06 mm/s on average, of a range of 1.9."}, "notes": ["The parameters are for atoms at rest. Velocities are for the γ ray of 89.4 keV. The coupling is eQVzz, for the excited level's tabulated quadrupole moment Q of +231 mb (Stone, IAEA, INDC(NDS)-0833, 2021). A site's number counts its element's sites in the structure's order.", "The isomer shift is against Ru metal, from the density at the nucleus by a straight line that is fitted to the measured shifts of 11 sites. Four of those are complex ions, which we calculated in salts of our own choice. We haven't compared this nucleus's calculated couplings with measured ones."], "structure": {"cell": {"a": 3.13, "c": 15.971}, "sites": [["Sc", "2g", 0, 0, 0.1978], ["Sc", "2g", 0, 0, 0.3987], ["V", "1a", 0, 0, 0], ["Ru", "1d", 0.5, 0.5, 0.5], ["Ru", "2h", 0.5, 0.5, 0.0881], ["Ru", "2h", 0.5, 0.5, 0.2954]], "relaxed_in": "r²SCAN", "starting_structure": "a calculated one from the Alexandria database"}, "values": {"sites": {"Ru1": {"isomer_shift_mm_per_s": -0.09, "quadrupole_coupling_mm_per_s": -0.04, "Vzz_1e21_V_per_m2": -0.52, "asymmetry": 0, "Vzz_axis": "along c"}, "Ru2": {"isomer_shift_mm_per_s": -0.04, "quadrupole_coupling_mm_per_s": -0.24, "Vzz_1e21_V_per_m2": -3.12, "asymmetry": 0, "Vzz_axis": "along c (towards a neighbouring Ru)"}, "Ru3": {"isomer_shift_mm_per_s": -0.08, "quadrupole_coupling_mm_per_s": 0.08, "Vzz_1e21_V_per_m2": 1.01, "asymmetry": 0, "Vzz_axis": "along c"}}, "mean_isomer_shift_mm_per_s": -0.07}, "ground_state": {"method": "r²SCAN", "program": "dft", "energy_above_hull_meV_per_atom": 11, "magnetic_order": "none"}, "notes_on_the_results": {"notes": ["By Löwdin's projections, Ru1's d orbitals hold 7.62 electrons, and dxy + dx²−y² − (dxz + dyz)/2 − dz² is 0.00, with z along the axis of Vzz; Ru2's d orbitals hold 7.43 electrons, and dxy + dx²−y² − (dxz + dyz)/2 − dz² is −0.06, with z along the axis of Vzz; Ru3's d orbitals hold 7.62 electrons, and dxy + dx²−y² − (dxz + dyz)/2 − dz² is +0.02, with z along the axis of Vzz. These counts move charge from anions to cations, so they compare only between sites with like neighbours, and to about 0.03 electron. A positive imbalance makes Vzz more positive, but uneven p orbitals, which aren't counted, often outweigh it."]}, "run_times": {"this_property": ["r²SCAN single point with electric field gradients (10 atoms, 2,646 k-points): 18 s on 16 vCPUs (AMD EPYC).", "r²SCAN single point with electric field gradients (10 atoms, 1,200 k-points): 40 s on 4 vCPUs (AMD EPYC).", "r²SCAN single point (10 atoms, 576 k-points): 32 s on 4 vCPUs (AMD EPYC).", "Together these used 9.6 vCPU-minutes."]}}